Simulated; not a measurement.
{"formula": "Ni2RhPt", "space_group": "I4/mmm", "property": "plasma frequency and Fermi velocity", "method": {"name": "r²SCAN", "program": "The DFT code and BoltzTraP2 26.3.1", "known_error": "In our tests on 28 metals, its plasma frequencies missed the measured ones by 13% in the median and were mostly too high, most of all in the magnets Fe and FeSn, at 1.7 and 2.6 times the measured."}, "notes": ["BoltzTraP2 interpolated the bands from 2266 irreducible k-points. The sums over the Fermi surface are at 300 K, without spin–orbit coupling. The plasma frequency is Drude's, unscreened. All electrons are taken to have one mean free path λ, which isn't calculated. Correlations that make electrons heavier are left out.", "These are the figures of the magnetic order that is given, and can change much with that order.", "The remaining notes are on the crystal's structure and ground state.", "The magnetic orders were compared without spin–orbit coupling, which is strong on Rh, and can change which is lowest.", "r²SCAN can give a metal moments that are too large, or that the real one lacks, and can choose the wrong order."], "structure": {"cell": {"a": 3.773, "c": 7.177}, "sites": [["Ni", "4d", 0, 0.5, 0.25], ["Rh", "2a", 0, 0, 0], ["Pt", "2b", 0, 0, 0.5]], "relaxed_in": "r²SCAN", "starting_structure": "a calculated one from the Alexandria database"}, "values": {"plasma_frequency_eV": 6.6, "rms_fermi_velocity_1e5_m_per_s": 4.21, "resistivity_times_mean_free_path_1e-16_ohm_m2": 5.7, "lowest_plasma_frequency_eV": 6.27, "highest_plasma_frequency_eV": 6.76, "resistivity_times_mean_free_path_along_best_axis_1e-16_ohm_m2": 5.5, "resistivity_times_mean_free_path_along_worst_axis_1e-16_ohm_m2": 6.16, "spin_polarisation_of_current_percent": 8}, "ground_state": {"method": "r²SCAN", "program": "dft", "energy_above_hull_meV_per_atom": 23, "magnetic_order": "ferromagnetic"}, "notes_on_the_results": {"notes": ["The plasma frequency is 6.76 eV in the ab plane and 6.27 along c, with a root mean square of 6.60.", "The resistivity times λ is 5.50 × 10⁻¹⁶ Ω m² in the ab plane and 6.16 along c, with a harmonic mean of 5.70.", "The mean plasma frequency is 4.84 eV for the majority spin and 4.49 eV for the minority spin, which add in squares. In these sums the two spins have 0.21 and 1.00 states per eV and atom, with root-mean-square velocities of 7.47 and 3.14 × 10⁵ m/s. With one relaxation time, the current's spin polarisation is 8%, in favour of the majority spin."]}, "run_times": {"this_property": ["r²SCAN single point with band energies, 10 runs (4 atoms, 4,500 k-points, spin-polarised): from 12 s (bands at 425 k-points) to 16 s (bands at 320 k-points) on 16 vCPUs (AMD EPYC), summing to 2.4 min.", "BoltzTraP2, band interpolation and Boltzmann transport, 4 runs (4 atoms, 14 bands): from 27 s (163 irreducible k-points) to 67 s (2,266 irreducible k-points) on 4 vCPUs (Intel Xeon), summing to 2.6 min.", "Together these used 48 vCPU-minutes."]}}